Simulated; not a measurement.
{"formula": "Ba2S", "space_group": "P4/nmm", "property": "plasma frequency and Fermi velocity", "method": {"name": "r²SCAN+rVV10", "program": "The DFT code and BoltzTraP2 26.3.1", "known_error": "In our tests on 28 metals, its plasma frequencies missed the measured ones by 13% in the median and were mostly too high, most of all in the magnets Fe and FeSn, at 1.7 and 2.6 times the measured."}, "notes": ["BoltzTraP2 interpolated the bands from 303 irreducible k-points. The sums over the Fermi surface are at 300 K, without spin–orbit coupling, averaged over magnetic domains. The plasma frequency is Drude's, unscreened. All electrons are taken to have one mean free path λ, which isn't calculated. Correlations that make electrons heavier are left out.", "These are the figures of the magnetic order that is given, and can change much with that order."], "caution": "The crystal's structure or ground state is in some doubt; see the notes after the results.", "structure": {"origin_choice": 2, "cell": {"a": 4.521, "c": 12.633}, "sites": [["Ba", "2c", 0.25, 0.25, 0.1222], ["Ba", "2c", 0.25, 0.25, 0.6235], ["S", "2c", 0.25, 0.25, 0.8732]], "relaxed_in": "r²SCAN+rVV10", "starting_structure": "a calculated one from the Open Quantum Materials Database"}, "values": {"plasma_frequency_eV": 1.62, "rms_fermi_velocity_1e5_m_per_s": 2.84, "resistivity_times_mean_free_path_1e-16_ohm_m2": 55.8, "lowest_plasma_frequency_eV": 0.45, "highest_plasma_frequency_eV": 1.96, "resistivity_times_mean_free_path_along_best_axis_1e-16_ohm_m2": 38.2, "resistivity_times_mean_free_path_along_worst_axis_1e-16_ohm_m2": 706}, "ground_state": {"method": "r²SCAN+rVV10", "program": "dft", "energy_above_hull_meV_per_atom": null, "magnetic_order": "antiferromagnetic"}, "notes_on_the_results": {"notes": ["The plasma frequency is 1.96 eV in the ab plane and 0.45 along c, with a root mean square of 1.62. On their own k-mesh, these sums have 0.53 states per eV and atom at the Fermi level.", "The resistivity times λ is 38.2 × 10⁻¹⁶ Ω m² in the ab plane and 706 along c, with a harmonic mean of 55.8.", "The remaining notes are on the crystal's structure and ground state.", "The spin density's absolute value adds up to 0.88 μB per formula unit, and the moments within atomic spheres, without their signs, to 0.06. Before it's relaxed, this state lies 21 meV per atom below the one without spin. Another pattern of the spins is too close in energy to rank, so the pattern is in doubt, and with it the bands near the Fermi level. DFT often gives a metal weak moments that the real one lacks, so this one's may not be real.", "The lowest ferrimagnetic state lies 2.4 meV per atom above this one, with the full k-points and before either is relaxed.", "In its magnetic order, a distortion strains the crystal by up to 0.8% and shifts atoms by up to 0.03 Å, which is averaged out in the structure that is given.", "The energy above the hull has no value, since the competing phases weren't searched for spins that no one atom holds, which could lower them too. The crystal's state without spin lies at least 62 meV per atom above the hull, by our list of measured and predicted phases in the same method, and perhaps much more."]}, "run_times": {"this_property": ["r²SCAN+rVV10 single point with band energies (12 atoms, 200 k-points, bands at 46 k-points, spin-polarised): 2.1 min on 4 vCPUs (Intel Xeon).", "r²SCAN+rVV10 single point with band energies, 4 runs (12 atoms, 200 k-points, spin-polarised): from 49 s (bands at 124 k-points) to 3.3 min (bands at 320 k-points) on 16 vCPUs (Intel Xeon), summing to 7.4 min.", "BoltzTraP2, band interpolation and Boltzmann transport, 3 runs (12 atoms, 12 bands): from 4 s (124 irreducible k-points) to 6 s (303 irreducible k-points) on 4 vCPUs (AMD EPYC), summing to 15 s.", "Together these used 2.1 vCPU-hours."]}}